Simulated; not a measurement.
{"material": "amorphous SiO₂/largely crystalline HfO₂ with an oxide layer of 75% Tc and 25% Te", "family": "dipole layers between amorphous silica and largely crystalline hafnia", "design": {"dopant": "Te", "codopant": "Tc", "share": 75}, "added_cations_1e14_per_cm2": {"Tc": 5.44, "Te": 1.81}, "method": "Learned potentials made this structure. NEP89 quenched the two films, and PET-MAD relaxed them, and then, with every mass set to 25 u, melted the middle of the stack at 5000 K, held it at 3200 K for 4.5 ps, cooled it to 1400 K in 9 ps and then to 100 K, and relaxed it. r²SCAN at 500 eV (PAW, Γ point, dipole correction) then relaxed it for up to 12 steps, towards 0.12 eV/Å. Atoms tagged 0 stayed where the potentials put them, and those tagged 2 moved as one body. The undoped stacks' and crystalline oxides' values were calculated beforehand in the DFT code, with the same PAW files. A threshold shift is the vacuum step of a blank, which is the same stack with a layer of HfO₂, less this stack's. In trials with Tc alone, no chain of bonds joined the silica to the hafnia in 8 of 11 cells. The shift of such a cell is that of two separate faces with the oxide between them, and not of a bonded gate stack.", "check_against_measurements": "This method missed its check: for six elements, differences between mean shifts were 0.32 V off, where 0.25 was allowed and predicting no change gives 0.44. That supports a large change's direction, and not its size. The other quantities are unchecked. No measured shift was compared for Tc. No measured shift was compared for Te.", "limits": "There is no silicon channel, gate metal or fixed charge, and the layer was put at the interface by hand. The potentials have no explicit long-range electrostatics. PET-MAD's energies favour large dipoles more than r²SCAN's do, so it probably exaggerates differences between layers. The slab's free faces can set its gap. The melt's height is fixed by an assumed volume for each oxide, which the added thickness mostly repeats.", "note": "This is one small glass. Its step scatters from glass to glass by 0.6 to 1.2 V, depending on the layer, so only the mean of many is a prediction. A state's shares are as the DFT code divides it among the atoms, and another division would give other shares.", "zero_of_the_shifts": "The blank only adds HfO₂ to HfO₂, which should shift nothing, yet its vacuum step lies 0.26 ± 0.05 V from that of the stack with no layer, for an unknown cause. So the zero of these shifts is unsure by about that much, and those from the blank were mostly more negative than the measured ones.", "left_out_of_the_mean_because": "the gap was under 0.2 eV", "r2SCAN": {"vacuum_step_hafnia_less_silica_eV": 0.976, "slab_gap_eV": 0.143, "highest_filled_state_shares": {"O": 0.9, "Si": 0.0, "Hf": 0.05, "Tc": 0.01, "Te": 0.04}, "lowest_empty_state_shares": {"O": 0.48, "Si": 0.0, "Hf": 0.03, "Tc": 0.49, "Te": 0.0}, "threshold_shift_V": -2.665, "largest_force_left_eV_per_angstrom": 0.09, "dopants": {"Tc": {"effective_coordination_number": 4.0, "oxygen_bond_angstrom": 1.728, "share_of_its_oxygens_on_Si": 0.0, "share_of_its_oxygens_on_Hf": 0.56}, "Te": {"effective_coordination_number": 3.06, "oxygen_bond_angstrom": 1.902, "share_of_its_oxygens_on_Si": 0.0, "share_of_its_oxygens_on_Hf": 1.0}}, "Si_O_Si_bridges": 46, "oxygens_on_one_Si": 4, "O_O_bonds": 0}, "structure_from_the_learned_potentials": {"cell_angstrom": [10.5, 10.5, 32.0], "elements": "O O O O O O O O O Si O O Si Si O Si Si Si O O O O O O O Si O O O O O Si O O O O O O O O O O Si Si Si O Si O O O Si O O O Si Si O O Si Si Si O Si O Si Si O O Si O Si Si O Hf O O O O O O O Hf Hf O O O Hf Hf O Hf O O O Hf Hf O Hf O O O Hf O O O O O O Hf O O O O Hf O O Hf O Hf Hf O O O O Hf O Hf O O O O O Hf O Hf Hf O Hf Hf O Hf O Hf O O Tc O O Tc O O Tc O O Tc O O O Te O O O Te O O O O O O O O O O O Tc O O Tc", "tags": "100100010010101110101101110110001101111000110010000000101110111110110000222121121221112121122211111112121211212221111122122112111222221221222122111111111111111111111111111111111", "positions_angstrom": [[2.706, 2.752, 10.29], [7.977, 2.748, 6.994], [0.426, 9.484, 7.576], [2.968, 9.571, 12.587], [2.584, 2.646, 5.866], [4.185, 0.449, 6.327], [9.515, 9.741, 5.389], [1.595, 5.697, 9.994], [2.039, 4.202, 7.893], [7.746, 1.691, 8.189], [0.431, 10.029, 12.216], [6.371, 1.012, 7.732], [2.94, 1.325, 9.51], [0.568, 9.525, 5.95], [3.246, 10.043, 16.943], [5.48, 5.678, 9.575], [1.459, 5.738, 11.605], [9.56, 9.828, 8.364], [6.336, 9.744, 10.384], [1.297, 8.131, 5.452], [8.604, 6.173, 10.203], [4.568, 1.132, 9.716], [8.597, 4.931, 5.752], [9.17, 8.106, 12.009], [7.259, 1.794, 9.787], [2.74, 2.954, 11.918], [0.085, 3.268, 6.364], [7.681, 6.088, 12.564], [6.049, 7.196, 9.482], [8.351, 9.051, 7.608], [9.152, 0.88, 8.194], [5.559, 10.349, 6.985], [4.242, 3.021, 12.541], [10.397, 5.808, 12.061], [2.138, 6.81, 7.628], [2.151, 0.202, 10.361], [9.603, 9.575, 9.958], [5.945, 1.103, 12.027], [2.036, 4.362, 12.249], [9.245, 4.48, 8.336], [2.243, 1.184, 8.019], [7.773, 6.522, 7.703], [9.013, 6.557, 11.705], [3.482, 8.13, 12.009], [9.147, 3.828, 6.828], [1.614, 5.299, 5.569], [5.76, 2.558, 12.75], [8.038, 7.598, 5.367], [1.598, 0.23, 5.617], [6.657, 4.666, 8.963], [1.607, 3.85, 6.374], [4.051, 5.562, 8.886], [10.165, 6.702, 6.732], [6.602, 9.758, 5.846], [6.049, 0.849, 10.372], [1.216, 6.734, 6.293], [2.052, 1.624, 12.569], [5.342, 5.441, 11.169], [5.371, 8.646, 9.652], [2.69, 1.112, 6.449], [6.409, 5.085, 12.319], [2.253, 7.065, 12.079], [9.497, 9.63, 11.586], [3.987, 8.394, 10.469], [1.895, 0.113, 11.963], [8.066, 5.465, 8.884], [6.823, 3.56, 12.027], [8.45, 0.105, 12.329], [8.619, 6.443, 6.331], [5.19, 9.317, 8.217], [2.451, 5.576, 8.641], [8.099, 9.102, 5.996], [5.605, 3.97, 24.816], [4.135, 7.47, 26.203], [2.84, 2.223, 26.578], [10.452, 7.732, 20.85], [5.282, 9.22, 26.629], [8.93, 5.539, 17.762], [8.663, 8.3, 16.338], [8.135, 3.971, 24.626], [5.726, 3.902, 21.16], [6.722, 5.72, 25.107], [1.471, 2.223, 25.104], [2.302, 1.561, 20.583], [1.352, 6.29, 22.957], [9.752, 3.032, 22.352], [1.472, 9.222, 25.101], [9.575, 9.498, 20.164], [0.033, 2.22, 26.63], [9.095, 1.125, 22.667], [1.205, 8.178, 16.589], [2.84, 9.225, 26.576], [2.839, 5.726, 26.577], [4.135, 0.47, 26.206], [10.066, 7.619, 22.802], [4.269, 2.059, 22.759], [1.029, 3.041, 21.202], [6.553, 9.47, 22.902], [3.954, 6.125, 22.709], [1.468, 1.877, 22.987], [6.465, 4.102, 15.621], [2.885, 7.472, 24.619], [3.958, 8.757, 22.705], [5.28, 5.719, 26.629], [1.402, 8.825, 22.983], [8.089, 5.723, 26.583], [4.438, 3.567, 15.941], [7.417, 7.31, 17.693], [0.355, 3.972, 24.817], [8.592, 7.661, 19.215], [0.356, 7.472, 24.816], [0.034, 9.222, 26.629], [9.386, 7.471, 26.209], [2.606, 7.51, 20.78], [9.24, 9.435, 22.361], [7.863, 4.175, 22.276], [6.721, 6.141, 15.953], [4.353, 4.079, 22.604], [4.134, 3.969, 26.207], [8.135, 0.472, 24.624], [2.657, 4.051, 21.681], [8.091, 2.223, 26.584], [8.137, 7.47, 24.625], [5.954, 7.232, 14.347], [4.773, 10.246, 20.705], [6.722, 2.222, 25.109], [6.58, 5.396, 23.081], [1.066, 9.296, 19.106], [6.082, 6.234, 18.672], [2.885, 0.472, 24.62], [5.607, 0.472, 24.817], [9.388, 0.47, 26.207], [0.356, 0.472, 24.813], [1.47, 5.723, 25.103], [6.258, 4.449, 19.299], [5.282, 2.22, 26.633], [6.723, 9.221, 25.106], [7.232, 0.212, 13.896], [5.609, 7.47, 24.816], [9.385, 3.971, 26.21], [8.091, 9.224, 26.582], [9.659, 5.952, 20.059], [2.882, 3.972, 24.622], [0.032, 5.722, 26.631], [9.61, 4.248, 16.734], [5.746, 5.155, 13.8], [8.032, 4.612, 20.214], [1.708, 7.935, 18.203], [5.873, 7.674, 20.897], [4.199, 3.757, 18.8], [6.091, 9.297, 21.246], [7.029, 8.792, 14.004], [2.4, 2.261, 17.326], [4.006, 2.704, 17.438], [7.385, 2.174, 22.814], [6.66, 3.605, 17.492], [8.526, 3.979, 15.346], [2.949, 0.81, 22.242], [9.806, 2.804, 17.554], [0.287, 4.355, 19.958], [9.195, 5.892, 22.095], [9.637, 9.897, 16.471], [9.874, 0.874, 20.838], [6.35, 2.318, 14.239], [0.9, 6.501, 18.69], [4.7, 7.589, 12.878], [3.392, 7.736, 18.197], [8.391, 0.475, 15.447], [0.607, 4.724, 16.159], [7.476, 9.866, 20.338], [6.041, 8.99, 17.613], [4.544, 8.014, 15.592], [5.397, 0.036, 15.237], [4.768, 9.522, 16.493], [9.167, 10.299, 18.214], [4.942, 1.294, 17.639], [2.843, 7.47, 22.452]]}, "structure_after_r2SCAN": {"cell_angstrom": [10.5, 10.5, 32.0], "elements": "O O O O O O O O O Si O O Si Si O Si Si Si O O O O O O O Si O O O O O Si O O O O O O O O O O Si Si Si O Si O O O Si O O O Si Si O O Si Si Si O Si O Si Si O O Si O Si Si O Hf O O O O O O O Hf Hf O O O Hf Hf O Hf O O O Hf Hf O Hf O O O Hf O O O O O O Hf O O O O Hf O O Hf O Hf Hf O O O O Hf O Hf O O O O O Hf O Hf Hf O Hf Hf O Hf O Hf O O Tc O O Tc O O Tc O O Tc O O O Te O O O Te O O O O O O O O O O O Tc O O Tc", "tags": "100100010010101110101101110110001101111000110010000000101110111110110000222121121221112121122211111112121211212221111122122112111222221221222122111111111111111111111111111111111", "positions_angstrom": [[2.714, 2.741, 10.293], [7.977, 2.748, 6.994], [0.426, 9.484, 7.576], [2.97, 9.558, 12.591], [2.584, 2.646, 5.866], [4.185, 0.449, 6.327], [9.515, 9.741, 5.389], [1.594, 5.69, 9.989], [2.039, 4.202, 7.893], [7.746, 1.691, 8.189], [0.434, 10.013, 12.196], [6.371, 1.012, 7.732], [2.946, 1.317, 9.515], [0.568, 9.525, 5.95], [3.23, 10.098, 16.909], [5.481, 5.677, 9.584], [1.466, 5.733, 11.605], [9.56, 9.828, 8.364], [6.352, 9.748, 10.371], [1.297, 8.131, 5.452], [8.613, 6.172, 10.194], [4.574, 1.123, 9.697], [8.597, 4.931, 5.752], [9.149, 8.104, 11.99], [7.258, 1.8, 9.78], [2.74, 2.942, 11.922], [0.085, 3.268, 6.364], [7.689, 6.067, 12.554], [6.047, 7.196, 9.478], [8.351, 9.051, 7.608], [9.152, 0.88, 8.194], [5.559, 10.349, 6.985], [4.238, 3.015, 12.543], [10.406, 5.819, 12.05], [2.138, 6.81, 7.628], [2.163, 0.191, 10.36], [9.602, 9.569, 9.951], [5.933, 1.101, 12.015], [2.025, 4.348, 12.24], [9.245, 4.48, 8.336], [2.243, 1.184, 8.019], [7.773, 6.522, 7.703], [9.012, 6.553, 11.704], [3.502, 8.12, 12.022], [9.147, 3.828, 6.828], [1.614, 5.299, 5.569], [5.752, 2.539, 12.773], [8.038, 7.598, 5.367], [1.598, 0.23, 5.617], [6.657, 4.666, 8.963], [1.607, 3.85, 6.374], [4.051, 5.562, 8.886], [10.165, 6.702, 6.732], [6.602, 9.758, 5.846], [6.05, 0.85, 10.375], [1.216, 6.734, 6.293], [2.049, 1.609, 12.563], [5.355, 5.432, 11.171], [5.379, 8.649, 9.657], [2.69, 1.112, 6.449], [6.404, 5.072, 12.34], [2.276, 7.049, 12.062], [9.488, 9.629, 11.585], [4.004, 8.399, 10.479], [1.898, 0.096, 11.962], [8.066, 5.465, 8.884], [6.811, 3.544, 12.05], [8.448, 0.111, 12.316], [8.619, 6.443, 6.331], [5.19, 9.317, 8.217], [2.451, 5.576, 8.641], [8.099, 9.102, 5.996], [5.823, 4.028, 24.763], [4.353, 7.529, 26.151], [3.057, 2.282, 26.526], [10.587, 7.786, 20.789], [5.5, 9.278, 26.576], [8.98, 5.559, 17.624], [8.576, 8.334, 16.349], [8.352, 4.03, 24.573], [5.821, 3.99, 21.242], [6.939, 5.778, 25.054], [1.688, 2.282, 25.051], [2.451, 1.524, 20.496], [1.539, 6.339, 22.904], [9.894, 3.046, 22.308], [1.69, 9.28, 25.048], [9.682, 9.552, 20.189], [0.251, 2.278, 26.577], [9.257, 1.156, 22.657], [1.32, 8.037, 16.4], [3.058, 9.283, 26.523], [3.056, 5.785, 26.524], [4.353, 0.528, 26.153], [10.276, 7.628, 22.769], [4.355, 2.078, 22.674], [1.064, 2.94, 21.07], [6.76, 9.389, 22.87], [4.132, 6.155, 22.606], [1.605, 1.882, 22.912], [6.444, 4.114, 15.703], [3.103, 7.53, 24.566], [4.202, 8.818, 22.574], [5.498, 5.778, 26.576], [1.608, 8.869, 22.91], [8.307, 5.781, 26.53], [4.433, 3.562, 16.01], [7.427, 7.314, 17.781], [0.573, 4.031, 24.764], [8.665, 7.603, 19.212], [0.574, 7.531, 24.763], [0.251, 9.28, 26.576], [9.604, 7.53, 26.156], [2.746, 7.552, 20.72], [9.445, 9.489, 22.328], [8.016, 4.227, 22.297], [6.683, 6.153, 15.971], [4.265, 4.079, 22.568], [4.352, 4.028, 26.154], [8.353, 0.53, 24.572], [2.652, 4.039, 21.572], [8.309, 2.282, 26.531], [8.354, 7.529, 24.572], [5.983, 7.227, 14.367], [5.018, 10.569, 20.768], [6.94, 2.28, 25.056], [6.927, 5.597, 23.043], [1.026, 9.281, 18.83], [6.125, 6.165, 18.674], [3.102, 0.531, 24.567], [5.825, 0.53, 24.764], [9.605, 0.529, 26.155], [0.574, 0.53, 24.76], [1.688, 5.782, 25.05], [6.362, 4.415, 19.391], [5.499, 2.279, 26.581], [6.941, 9.28, 25.053], [7.271, 0.226, 13.933], [5.827, 7.529, 24.763], [9.603, 4.029, 26.158], [8.308, 9.283, 26.529], [9.82, 5.947, 20.059], [3.1, 4.03, 24.569], [0.25, 5.78, 26.578], [9.628, 4.255, 16.624], [5.741, 5.16, 13.806], [8.153, 4.656, 20.19], [1.772, 7.912, 18.036], [5.838, 7.872, 20.646], [4.273, 3.696, 18.884], [6.176, 9.401, 21.242], [7.006, 8.817, 13.992], [2.422, 2.263, 17.408], [4.033, 2.678, 17.514], [7.546, 2.204, 22.799], [6.711, 3.581, 17.516], [8.493, 3.981, 15.276], [3.069, 0.807, 22.168], [9.832, 2.836, 17.476], [0.362, 4.308, 19.838], [9.455, 5.881, 22.056], [9.626, 9.87, 16.537], [10.116, 0.926, 20.793], [6.331, 2.281, 14.255], [1.018, 6.484, 18.607], [4.721, 7.583, 12.885], [3.475, 7.821, 18.086], [8.476, 0.466, 15.424], [0.606, 4.698, 15.98], [7.629, 9.929, 20.391], [5.989, 9.016, 17.684], [4.535, 8.047, 15.563], [5.458, 0.017, 15.328], [4.752, 9.503, 16.534], [9.066, 10.317, 18.22], [4.974, 1.263, 17.651], [3.039, 7.536, 22.375]]}, "run_times": ["melt and quench of 2 cells with the learned potential PET-MAD, 64 runs (177 atoms): 2,347 to 5,969 s each on 4 vCPUs (AMD EPYC, Intel Xeon).", "r²SCAN relaxation, 125 runs (177 atoms): 145 to 1,381 s each on 16 vCPUs (AMD EPYC, Intel Xeon).", "HSE06 single point, 3 runs (177 atoms): 746 to 1,164 s each on 16 vCPUs (AMD EPYC)."]}